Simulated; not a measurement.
{"formula": "AgMo(SO4)2", "space_group": "C2/m", "property": "phonon spectrum", "method": {"name": "harmonic phonons by finite displacements in r²SCAN+U", "program": "Our DFT code for the forces and phonopy 4.13 for the interpolation, with our own scripts for the force constants and sums", "known_error": "In our tests of r²SCAN, 11 of 136 crystals with a measured structure had an imaginary mode, and in 7 crystals whose lowest mode was at 20i to 73i cm⁻¹, VASP's lay within 9 cm⁻¹ of it."}, "notes": ["The LO–TO splitting is from Born charges and ε∞ found by perturbation theory in our DFT code with PBEsol+U, on the crystal as relaxed in PBEsol+U, with a U of 4.38 eV on Mo, so the longitudinal modes and the highest frequency are less sure than the rest.", "The optical frequencies at Γ are without the shift of the longitudinal modes.", "The zone's boundary is listed only where a wave doubles the cell.", "A negative frequency is an imaginary one.", "Wavevectors q are in the reciprocal axes of the conventional cell.", "The remaining notes are on the crystal's structure and ground state.", "The gap in r²SCAN+U may be too narrow, but a U on Mo or W can also open a gap in a crystal that is really a metal.", "r²SCAN+U can choose the wrong magnetic order, or give one to a crystal that really has none."], "caution": "Some of these results are doubtful; see the notes after them.", "values": {"has_imaginary_modes": null, "highest_frequency_cm-1": 1285, "optical_frequencies_at_gamma_cm-1": [39, 67, 78, 100, 105, 114, 172, 182, 183, 184, 256, 268, 269, 314, 368, 428, 440, 477, 483, 577, 584, 584, 591, 670, 677, 978, 978, 1000, 1000, 1048, 1082, 1219, 1277], "highest_longitudinal_frequency_at_gamma_cm-1": 1285, "frequencies_at_zone_boundary_cm-1": {"q = (0, 0, 1/2)": [-7, 30, 46, 58, 60, 72, 101, 113, 127, 168, 175, 175, 190, 248, 274, 276, 313, 388, 433, 436, 475, 485, 578, 584, 585, 590, 677, 688, 976, 981, 999, 1002, 1062, 1082, 1277, 1281], "q = (1, 0, 1/2)": [25, 63, 79, 81, 83, 90, 111, 131, 132, 141, 171, 212, 230, 233, 237, 281, 282, 331, 431, 447, 470, 488, 584, 584, 591, 593, 666, 689, 984, 989, 1002, 1010, 1081, 1147, 1232, 1262], "q = (1, 0, 0)": [35, 36, 48, 84, 85, 118, 124, 126, 137, 146, 173, 199, 221, 234, 241, 278, 284, 336, 434, 443, 468, 491, 583, 586, 590, 594, 670, 685, 986, 992, 1001, 1007, 1077, 1155, 1241, 1255], "q = (1/2, 1/2, 0)": [44, 48, 64, 90, 100, 110, 126, 127, 161, 162, 177, 200, 204, 246, 250, 280, 284, 338, 430, 432, 490, 493, 576, 587, 592, 598, 665, 677, 979, 990, 997, 1051, 1052, 1167, 1241, 1243], "q = (1/2, 1/2, 1/2)": [48, 56, 58, 82, 99, 120, 123, 128, 154, 171, 174, 197, 206, 244, 250, 283, 285, 334, 431, 432, 490, 494, 575, 588, 589, 600, 670, 673, 978, 990, 1009, 1047, 1049, 1148, 1244, 1247]}, "dispersion_cm-1": {"(ζ, 0, 0)": {"ζ = 0": [0, 0, 0, 39, 67, 81, 100, 105, 114, 172, 183, 184, 187, 256, 269, 294, 314, 373, 428, 445, 477, 483, 584, 584, 586, 591, 671, 677, 978, 993, 1000, 1000, 1082, 1140, 1240, 1277], "ζ = 5/12*": [-33, 11, 41, 52, 62, 83, 101, 112, 132, 168, 173, 197, 201, 248, 258, 277, 327, 346, 434, 443, 473, 487, 578, 582, 590, 598, 669, 684, 981, 992, 1001, 1003, 1074, 1153, 1241, 1268], "ζ = 1/2*": [-30, 23, 43, 49, 69, 87, 101, 113, 138, 166, 170, 203, 206, 244, 248, 279, 326, 340, 435, 443, 472, 488, 577, 582, 591, 599, 669, 685, 982, 992, 1001, 1004, 1074, 1155, 1241, 1265], "ζ = 1": [35, 36, 48, 84, 85, 118, 124, 126, 137, 146, 173, 199, 221, 234, 241, 278, 284, 336, 434, 443, 468, 491, 583, 586, 590, 594, 670, 685, 986, 992, 1001, 1007, 1077, 1155, 1241, 1255]}, "(0, ζ, 0)": {"ζ = 0": [0, 0, 0, 49, 67, 78, 101, 105, 114, 177, 182, 183, 184, 256, 268, 314, 314, 368, 428, 440, 483, 485, 577, 584, 584, 593, 670, 677, 978, 1000, 1000, 1048, 1082, 1138, 1219, 1277], "ζ = 1/2*": [43, 45, 69, 76, 84, 126, 133, 148, 149, 160, 183, 199, 211, 222, 259, 282, 300, 323, 429, 435, 488, 494, 576, 584, 592, 595, 670, 673, 975, 992, 997, 1062, 1069, 1148, 1236, 1248], "ζ = 1": [35, 36, 48, 84, 85, 118, 124, 126, 137, 146, 173, 199, 221, 234, 241, 278, 284, 336, 434, 443, 468, 491, 583, 586, 590, 594, 670, 685, 986, 992, 1001, 1007, 1077, 1155, 1241, 1255]}, "(0, 0, ζ)": {"ζ = 0": [0, 0, 0, 39, 67, 78, 100, 114, 119, 172, 182, 183, 184, 256, 269, 272, 314, 385, 428, 440, 477, 483, 578, 584, 584, 591, 677, 685, 978, 982, 1000, 1000, 1062, 1082, 1277, 1278], "ζ = 1/4*": [18, 22, 27, 45, 68, 69, 106, 113, 121, 171, 174, 182, 188, 252, 273, 273, 314, 386, 430, 439, 476, 484, 578, 584, 584, 590, 677, 686, 977, 981, 999, 1001, 1062, 1082, 1277, 1280], "ζ = 1/2": [-7, 30, 46, 58, 60, 72, 101, 113, 127, 168, 175, 175, 190, 248, 274, 276, 313, 388, 433, 436, 475, 485, 578, 584, 585, 590, 677, 688, 976, 981, 999, 1002, 1062, 1082, 1277, 1281]}}, "density_of_states": {"bin_width_cm-1": 100, "percent_of_modes": [15, 18, 13, 4, 11, 10, 6, 0, 0, 6, 8, 3, 6], "percent_imaginary": 0.1}, "mean_frequency_cm-1": null, "zero_point_energy_meV_per_atom": null, "vibrational_entropy_J_per_K_mol_atoms": null, "isochoric_heat_capacity_J_per_K_mol_atoms": null}, "structure": {"cell": {"a": 8.202, "b": 5.314, "c": 7.383, "beta": 90.06}, "sites": [["Ag", "2a", 0, 0, 0], ["Mo", "2c", 0, 0, 0.5], ["S", "4i", 0.3588, 0, 0.7225], ["O", "4i", 0.2504, 0, 0.5619], ["O", "4i", 0.2762, 0, 0.8947], ["O", "8j", 0.0334, 0.2725, 0.2914]], "relaxed_in": "r²SCAN+U (U = 2.7 eV on Mo)", "starting_structure": "a calculated one from the Alexandria database"}, "ground_state": {"method": "r²SCAN+U", "program": "our DFT code", "energy_above_hull_meV_per_atom": 0, "magnetic_order": "ferromagnetic", "kind_of_order_is_decided_in_this_method": false}, "notes_on_the_results": {"notes": ["The force constants are from frozen waves at 6 distinct wavevectors, on a superlattice that is at least 9 Å across. One more wave was calculated, where the interpolation was imaginary. One further wave was calculated apart, and the interpolation doesn't use it.", "It isn't settled whether any mode is imaginary. The lowest calculated mode is 7i cm⁻¹ at q = (0, 0, 1/2). That mode's stiffness is within the calculation's noise of zero. It has 61% of its kinetic energy on Ag and 39% on O, and moves the atoms mostly along b. Ag moves furthest.", "The sums over the modes don't count as values, since they need every mode to be real, which is in doubt. With every imaginary mode, which is 0.1% of all, taken as a real one of the same size, the sums over the zone give a mean frequency of 478 cm⁻¹, a zero-point energy of 88.8 meV per atom, and at 298 K an entropy of 20.4 and a heat capacity of 16.5 J/(K·mol of atoms). The lowest gap in the spectrum runs from 388 to 428 cm⁻¹.", "The forces are those of its calculated ferromagnetic order at 0 K.", "The dispersion's lines are in the reciprocal axes of the conventional cell, and run from Γ up to the wave that doubles the primitive cell. A point with * is interpolated, which is least sure for the lowest branches, and can make a real mode imaginary. At ζ = 0 the longitudinal modes have their shift for that direction. On a superlattice under 10 Å across, a low mode with * can be off by half or more, as one was in our test of HfVGe. A mode with * that lies below the lowest calculated one may be the interpolation's own error. Here the interpolation may well make the lowest modes too soft.", "The remaining notes are on the crystal's structure and ground state.", "The crystal's relaxation began in space group P-3m1 with 12 atoms in the primitive cell, and didn't keep that symmetry.", "The magnetic order is undecided, since an order that lay near or below parallel spins in rougher runs has no final run on this structure."]}, "run_times": {"this_property": ["Our DFT code, r²SCAN+U single point, 29 runs (12 atoms, spin-polarised): from 19 s to 28 s (both of those: 64 k-points) on 4 vCPUs (AMD EPYC), summing to 12 min.", "Our DFT code, r²SCAN+U single point, 97 runs (spin-polarised): from 12 s (24 atoms, 32 k-points) to 57 s (48 atoms, 25 k-points) on 16 vCPUs (AMD EPYC), summing to 39 min.", "Our DFT code, PBEsol+U single point, 2 runs (spin-polarised): 17 s (24 atoms, 32 k-points) and 19 s (12 atoms, 240 k-points) on 4 vCPUs (AMD EPYC).", "Our DFT code, PBEsol+U single point (24 atoms, 120 k-points, spin-polarised): 15 s on 16 vCPUs (AMD EPYC).", "Our DFT code, PBEsol+U relaxation (24 atoms, 32 k-points, spin-polarised, 9 steps): 20 s on 16 vCPUs (AMD EPYC).", "Our DFT code, PBEsol+U single point with band energies, 2 runs (12 atoms, 240 k-points, spin-polarised): 14 s (bands at 71 k-points) and 16 s (bands at 132 k-points) on 16 vCPUs (AMD EPYC).", "Our DFT code, PBEsol+U DFPT permittivity and Born charges with their ground state (12 atoms, 63 k-points, further k-points of its own for the field's response, spin-polarised): 20 s on 16 vCPUs (AMD EPYC).", "phonopy, phonon spectrum and thermal properties from given force constants (12 atoms): 5 s on 4 vCPUs (AMD EPYC).", "phonopy, phonon density of states from given force constants (12 atoms): 3 s on 4 vCPUs (AMD EPYC).", "phonopy, phonon dispersion from given force constants (12 atoms): 2 s on 4 vCPUs (AMD EPYC).", "Together these used 12 vCPU-hours."]}}